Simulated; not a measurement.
{"formula": "Ce3Nd4SmN8", "space_group": "R-3m", "property": "magnetic ground state among collinear orders", "method": {"name": "r²SCAN", "program": "our DFT code", "known_error": "On compounds of Ce, Yb and the actinides in our tests, it told rightly whether a magnet has a net moment or is an antiferromagnet in 29 of 41, and gave moments to 30 of 43 that have no magnetic order. Its competing phases and elements may have used any of our builds. Put on one zero, their energies agreed within 0.13 meV per atom in nine of ten, but about one magnetic run in fifty ended in another state."}, "notes": ["The moments are spins alone, and a site's is that within a sphere whose radius is about 0.4 of its atom's shortest bond.", "Nd and Sm are calculated as trivalent, with their 4f electrons held in the core, so those moments and levels are left out. Their PAW files are pslibrary's, regenerated with an added f projector that was set by agreement with VASP.", "r²SCAN leaves the 4f electron of trivalent Ce at the Fermi level, which can make an insulator a metal. A partly filled 4f shell has several states in r²SCAN, and a calculation can end in one that is up to 0.1 eV per atom above the lowest.", "r²SCAN can give a metal moments that are too large, or that the real one lacks, and can choose the wrong order.", "The moment on Ce is the spin alone, without the orbital moment, which opposes the spin and is usually larger."], "caution": "Some of these results are doubtful; see the notes after them.", "values": {"magnetic_order_without_the_4f_moments_of_Nd_and_Sm": "antiferromagnetic", "kind_of_order_is_decided_in_this_method": false, "net_moment_without_the_4f_moments_of_Nd_and_Sm_μB_per_formula_unit": 0.0, "site_moments_without_the_4f_moments_of_Nd_and_Sm_μB": {"Ce": [0.46, -0.46]}, "list_of_orders": [{"order": "parallel spins", "energy_meV_per_magnetic_atom": 0}, {"order": "the ground state's order (spins opposed in none of the Ce–Ce pairs at 3.61 Å and half at 6.25 Å)", "energy_meV_per_magnetic_atom": 0.2}, {"order": "spins opposed in 1/3 of the Ce–Ce pairs at 3.61 Å and half at 6.25 Å", "energy_meV_per_magnetic_atom": 8.2}, {"order": "spins opposed in 1/3 of the Ce–Ce pairs at 3.61 Å and 3/4 at 6.25 Å", "energy_meV_per_magnetic_atom": 9.3}]}, "structure": {"cell": {"a": 7.217, "c": 17.693}, "sites": [["Ce", "9d", 0.5, 0, 0.5], ["Nd", "3a", 0, 0, 0], ["Nd", "9e", 0.5, 0, 0], ["Sm", "3b", 0, 0, 0.5], ["N", "6c", 0, 0, 0.2467], ["N", "18h", 0.1651, 0.8349, 0.0866]], "relaxed_in": "r²SCAN", "starting_structure": "a calculated one from the Alexandria database"}, "ground_state": {"method": "r²SCAN", "program": "our DFT code", "energy_above_hull_meV_per_atom": 1}, "notes_on_the_results": {"notes": ["By their coarse meshes of k-points, the list's energies can be several meV off.", "The magnetic order is undecided, since the lowest states are too close to rank with confidence. One of them has a net moment of 1.6 μB per formula unit, and the values are for another. Spins are parallel out to 3.61 Å, and opposed in half of the Ce–Ce pairs at 6.25 Å and in half at 7.22 Å. The spins form alternating (001) layers, 5.9 Å apart.", "This is the lowest state found from ten collinear starts. The list's distances and energies, per Ce, are from rougher runs with fewer k-points, on the structure relaxed from parallel spins. With the full k-points, and relaxed only where that promised a gain, this state lies 0.6 meV per Ce below parallel spins. Relaxing this order promised next to no gain, so its structure is the one to which the parallel start relaxed. The list leaves out further states, from +9.4 up."]}}